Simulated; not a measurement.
{"formula": "Gd2Zn(SO4)2(TeO3)2", "space_group": "P-1", "property": "band gap", "method": {"name": "HSE06, without phonons or spin–orbit coupling, but for the values that name the coupling", "program": "dft"}, "notes": ["The least direct gap is taken within one spin.", "That is with the moments along c, and is only an estimate, since a magnet's band edges may be other states in the two methods.", "Coordinates of k are in the reciprocal axes of the conventional cell.", "The remaining notes are on the crystal's structure and ground state.", "r²SCAN can choose the wrong magnetic order, or give one to a crystal that really has none."], "caution": "The crystal's structure or ground state is in some doubt; see the notes after the results.", "values": {"band_gap_eV": 5.79, "gap_type": "indirect", "valence_top_at": "zone-boundary point k = (0, 0, 0.5)", "conduction_bottom_at": "zone-boundary point k = (0.5, −0.5, 0)", "least_direct_gap_eV": 5.93, "least_direct_gap_at": "zone-boundary point k = (0.5, 0, 0.5)", "band_gap_with_spin_orbit_eV": 5.64}, "structure": {"cell": {"a": 5.286, "b": 7.879, "c": 8.147, "alpha": 64.13, "beta": 73.21, "gamma": 85.59}, "sites": [["Gd", "2i", 0.0813, 0.2516, 0.5167], ["Zn", "1a", 0, 0, 0], ["Te", "2i", 0.4837, 0.7293, 0.1587], ["S", "2i", 0.2363, 0.7526, 0.7522], ["O", "2i", 0.1057, 0.5912, 0.7567], ["O", "2i", 0.1281, 0.7721, 0.9303], ["O", "2i", 0.1798, 0.9218, 0.589], ["O", "2i", 0.2503, 0.924, 0.1638], ["O", "2i", 0.253, 0.5627, 0.3921], ["O", "2i", 0.2801, 0.1923, 0.7512], ["O", "2i", 0.4764, 0.2688, 0.281]], "relaxed_in": "r²SCAN", "starting_structure": "a calculated one from the Materials Project"}, "ground_state": {"method": "r²SCAN", "program": "dft", "energy_above_hull_meV_per_atom": 0, "band_gap_eV": 4.35, "band_gap_with_spin_orbit_eV": 4.2, "magnetic_order": "ferromagnetic", "kind_of_order_is_decided_in_this_method": false}, "notes_on_the_results": {"notes": ["Both edges belong to the majority spin.", "The gap with spin–orbit coupling is HSE06's, less the 0.15 eV that the coupling takes from the gap in r²SCAN on this structure.", "The remaining notes are on the crystal's structure and ground state.", "The magnetic order is undecided, since the lowest states are too close to rank with confidence."], "on_the_method": {"known_error": "In our tests on crystals other than halides to which it gave 4 to 6 eV, HSE06 missed 14 measured band gaps by 0.4 eV on average, nearly always too narrow, and 28 edges of absorption by as much, either way."}}, "run_times": {"this_property": ["HSE06 single point with band energies (21 atoms, 24 k-points, bands at 4 k-points, spin-polarised): 56 s on 16 vCPUs (AMD EPYC)."]}}